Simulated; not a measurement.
{"formula": "RbBeUS4", "space_group": "P2_1/m", "property": "magnetic ground state among collinear orders", "method": {"name": "r²SCAN", "program": "dft", "known_error": "On compounds of Ce, Yb and the actinides in our tests, it told rightly whether a magnet has a net moment or is an antiferromagnet in 29 of 41, and gave moments to 30 of 43 that have no magnetic order. Its competing phases and elements may have used any of our builds. Put on one zero, their energies agreed within 0.13 meV per atom in nine of ten, but about one magnetic run in fifty ended in another state."}, "notes": ["The moments are spins alone, and a site's is that within a sphere whose radius is about 0.4 of its atom's shortest bond.", "A label such as S1 counts that element's sites, in the structure's order.", "The values with spin–orbit coupling rest on a further run, with no atom moved and the spins started along c. All the others leave it out. A small change in an actinide's spin doesn't show that the coupling matters little.", "A partly filled 5f shell has several states in r²SCAN, and a calculation can end in one that is up to 0.1 eV per atom above the lowest, with another gap and another ranking of the magnetic orders.", "The moments on uranium are the spins alone, without the orbital moment, which opposes the spin and is usually as large or larger. The real moments on uranium, and their order, may be quite different, or they may vanish.", "r²SCAN puts the filled 5f levels of uranium too high and the empty ones too low, so the real gap may be much wider than r²SCAN's.", "The ground state's two gaps alone don't show whether spin–orbit coupling has inverted the bands."], "caution": "Some of these results are doubtful; see the notes after them.", "structure": {"cell": {"a": 6.161, "b": 6.333, "c": 8.993, "beta": 109.42}, "sites": [["Rb", "2e", 0.2472, 0.25, 0.4462], ["Be", "2e", 0.719, 0.25, 0.8395], ["U", "2e", 0.258, 0.25, 0.9458], ["S", "2e", 0.912, 0.25, 0.6881], ["S", "2e", 0.9382, 0.25, 0.0736], ["S", "4f", 0.4879, 0.503, 0.8049]], "relaxed_in": "r²SCAN", "starting_structure": "a calculated one from the Alexandria database"}, "values": {"magnetic_order": "antiferromagnetic", "kind_of_order_is_decided_in_this_method": true, "net_moment_μB_per_formula_unit": 0.0, "site_moments_μB": {"U": [1.2, -1.2], "S1": [0.05, -0.05], "S2": [0.04, -0.04], "S3": [0.03, -0.03, 0.0]}, "with_spin_orbit": {"sizes_of_spin_moments_μB": {"U": 1.08}}, "without_it_on_the_same_k_points": {"sizes_of_spin_moments_μB": {"U": 1.2}}, "list_of_orders": [{"order": "the ground state's order (spins opposed in half of the U–U pairs at 4.24 Å, half at 4.81 Å, none at 6.16 Å, all at 6.33 Å and half at 8.21 Å)", "energy_meV_per_magnetic_atom": -5.3}, {"order": "spins opposed in half of the U–U pairs at 4.24 Å, half at 4.81 Å, all at 6.16 Å, all at 6.33 Å and half at 8.21 Å", "energy_meV_per_magnetic_atom": -3.4}, {"order": "spins opposed in none of the U–U pairs at 4.24 Å, all at 4.81 Å, all at 6.16 Å, none at 6.33 Å and none at 8.21 Å", "energy_meV_per_magnetic_atom": -0.1}, {"order": "spins opposed in none of the U–U pairs at 4.24 Å, all at 4.81 Å, all at 6.16 Å, none at 6.33 Å and all at 8.21 Å", "energy_meV_per_magnetic_atom": -0.1}, {"order": "parallel spins", "energy_meV_per_magnetic_atom": 0}, {"order": "spins opposed in all of the U–U pairs at 4.24 Å, all at 4.81 Å, none at 6.16 Å, none at 6.33 Å and all at 8.21 Å", "energy_meV_per_magnetic_atom": 4.0}]}, "ground_state": {"method": "r²SCAN", "program": "dft", "energy_above_hull_meV_per_atom": 75}, "notes_on_the_results": {"notes": ["By their coarse meshes of k-points, the list's energies can be several meV off.", "Spins are opposed in half of the U–U pairs at 4.24 Å and in half at 4.81 Å. The spins form (010) layers 3.2 Å apart, two up and two down.", "This is the lowest state found from 11 collinear starts. The list's distances and energies, per U, are from rougher runs with fewer k-points, on the structure relaxed from parallel spins. With the full k-points, and relaxed only where that promised a gain, this state lies 4.6 meV per U below parallel spins. Relaxing this order promised next to no gain, so its structure is the one to which the parallel start relaxed. The list leaves out further states, from 0.0 up."]}}